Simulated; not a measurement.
{"formula": "Rb3Ce2ThSe6", "space_group": "C2/m", "property": "magnetic ground state among collinear orders", "method": {"name": "r²SCAN+rVV10", "program": "dft", "known_error": "On compounds of Ce, Yb and the actinides in our tests, it told rightly whether a magnet has a net moment or is an antiferromagnet in 29 of 41, and gave moments to 30 of 43 that have no magnetic order. Its competing phases and elements may have used any of our builds. Put on one zero, their energies agreed within 0.13 meV per atom in nine of ten, but about one magnetic run in fifty ended in another state."}, "notes": ["The moments are spins alone, and a site's is that within a sphere whose radius is about 0.4 of its atom's shortest bond.", "The values with spin–orbit coupling rest on a further run, with no atom moved and the spins started along c. All the others leave it out. A small change in Ce's spin doesn't show that the coupling matters little.", "r²SCAN leaves the 4f electron of trivalent Ce at the Fermi level, which can make an insulator a metal. A partly filled 4f shell has several states in r²SCAN, and a calculation can end in one that is up to 0.1 eV per atom above the lowest.", "r²SCAN+rVV10 can give a metal moments that are too large, or that the real one lacks, and can choose the wrong order.", "The moment on Ce is the spin alone, without the orbital moment, which opposes the spin and is usually larger."], "caution": "Some of these results are doubtful; see the notes after them.", "structure": {"cell": {"a": 7.554, "b": 13.075, "c": 8.301, "beta": 107.65}, "sites": [["Rb", "2a", 0, 0, 0], ["Rb", "4g", 0, 0.3307, 0], ["Ce", "4h", 0, 0.1662, 0.5], ["Th", "2d", 0, 0.5, 0.5], ["Se", "4i", 0.2439, 0, 0.7063], ["Se", "8j", 0.2309, 0.3372, 0.7052]], "relaxed_in": "r²SCAN+rVV10", "starting_structure": "a calculated one from the Alexandria database"}, "values": {"magnetic_order": "antiferromagnetic", "kind_of_order_is_decided_in_this_method": false, "net_moment_μB_per_formula_unit": 0.0, "site_moments_μB": {"Ce": [1.15, -1.15], "Th": [0.06, -0.06]}, "with_spin_orbit": {"sizes_of_spin_moments_μB": {"Ce": 1.13}}, "without_it_on_the_same_k_points": {"sizes_of_spin_moments_μB": {"Ce": 1.15}}, "list_of_orders": [{"order": "the ground state's order (spins opposed in none of the Ce–Ce pairs at 4.35 Å, none at 4.37 Å and all at 8.30 Å)", "energy_meV_per_magnetic_atom": -0.8}, {"order": "parallel spins", "energy_meV_per_magnetic_atom": 0}, {"order": "spins opposed in all of the Ce–Ce pairs at 4.35 Å, none at 4.37 Å and all at 8.30 Å", "energy_meV_per_magnetic_atom": 6.1}, {"order": "spins opposed in all of the Ce–Ce pairs at 4.35 Å, half at 4.37 Å and none at 8.30 Å", "energy_meV_per_magnetic_atom": 6.4}]}, "ground_state": {"method": "r²SCAN+rVV10", "program": "dft", "energy_above_hull_meV_per_atom": 16}, "notes_on_the_results": {"notes": ["By their coarse meshes of k-points, the list's energies can be several meV off.", "The magnetic order is undecided, since the lowest states are too close to rank with confidence. One of them has a net moment of 2.8 μB per formula unit, and the values are for another. Spins are parallel out to 7.55 Å, and opposed in all of the Ce–Ce pairs at 8.30 Å and in none at 8.72 Å. The spins form alternating (001) layers, 7.9 Å apart.", "This is the lowest state found from 14 collinear starts. The list's distances and energies, per Ce, are from rougher runs with fewer k-points, on the structure relaxed from parallel spins. With the full k-points, and relaxed only where that promised a gain, this state lies 3.8 meV per Ce below parallel spins. Relaxing this order promised next to no gain, so its structure is the one to which the parallel start relaxed. The list leaves out further states, from +6.7 up.", "The ground state's Fermi level lies about 0.3 eV above a gap of about 0.5 eV, with 2 electrons between them for every 24 atoms."]}}